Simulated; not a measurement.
{"formula": "Ba2IrAu", "space_group": "P2_1/m", "property": "orbital make-up of the electronic states", "method": {"name": "r²SCAN, with Löwdin's projections of the states", "program": "our DFT code", "known_error": "In our tests on 61 crystals, our DFT code and VASP agreed within 0.05 eV on a centre and 1 point on a share nine times in ten, but another choice of orbitals often changes a share by 10 to 60% of itself, and typically moves a centre by 0.1 eV, or by 0.3 for an early metal's d and 0.7 for a metal's p."}, "notes": ["Our DFT code projects the states on free atoms' orbitals, made orthogonal by Löwdin's method, and our own script averages over energy, so counts and shares are approximate.", "A shell's centre is the mean energy of the middle 80% of its filled states, over all its element's atoms, and its marks are the means around their 10% and 90% points. Its count includes its share of the bonds, so a formally empty shell has one too.", "Energies are from the Fermi level, and states are counted down to −12 eV, or −17 for Ba 5p. A shell may have gaps between its marks, so its centre is a mean and needn't be a level. Weight in a distant band can pull a mark far out, and the centre too.", "Densities of states are of both spins, and are converged to about 5%, except beside narrow peaks and in dips. Those at the Fermi level are averaged over about 0.1 eV, so beside a steep edge they take in its tail.", "The rest of the states lies in shells that aren't named, such as most elements' outer s, or in no orbital, as between the atoms. Most metals' empty p shells aren't projected on, so their neighbours' counts and shares take in part of that weight.", "The empty d shell of Ba is projected on for the shares, and not for the counts.", "The d shell of Ba is wide enough to take in part of the neighbours' states, so its weight at the Fermi level can be too high.", "These states are calculated without spin–orbit coupling, which would split Au 5d, Ba 5p and Ir 5d."], "structure": {"cell": {"a": 6.341, "b": 4.643, "c": 8.856, "beta": 92.25}, "sites": [["Ba", "2e", 0.1173, 0.25, 0.1738], ["Ba", "2e", 0.3831, 0.25, 0.6849], ["Ir", "2e", 0.5556, 0.25, 0.0178], ["Au", "2e", 0.8741, 0.25, 0.5424]], "relaxed_in": "r²SCAN", "starting_structure": "a calculated one from the Open Quantum Materials Database"}, "values": {"filled_shells": {"Ba 5p": {"electrons_per_atom": 6.0, "centre_eV": -14.12, "lower_mark_eV": -14.4, "upper_mark_eV": -13.9}, "Ir 5d": {"electrons_per_atom": 8.3, "centre_eV": -2.55, "lower_mark_eV": -4.6, "upper_mark_eV": -1.1}, "Au 5d": {"electrons_per_atom": 9.8, "centre_eV": -4.69, "lower_mark_eV": -5.4, "upper_mark_eV": -3.8}}, "states_at_the_fermi_level_per_eV_per_atom": 0.72, "mean_states_per_eV_per_atom_in_ranges_from_the_fermi_level": {"−1.5 to 0 eV": 0.5, "−0.3 to 0 eV": 0.65, "0 to 0.3 eV": 0.7, "0 to 1.5 eV": 0.94}, "shares_at_the_fermi_level_percent": {"Ba 5d": 47, "Ir 5d": 22, "Au 5d": 1, "the rest": 30}, "states_at_the_fermi_level_per_eV_per_atom_of_its_element": {"Ba 5d": 0.67, "Ir 5d": 0.62, "Au 5d": 0.031}}, "ground_state": {"method": "r²SCAN", "program": "our DFT code", "energy_above_hull_meV_per_atom": 37, "magnetic_order": "none"}, "notes_on_the_results": {"notes": ["Within 1.5 eV of the Fermi level the density of states, per eV and atom and averaged over about 0.1 eV, is highest (1.25) at +1.00 eV. Within 1.5 eV of the Fermi level it is lowest (0.26) at −0.55 eV."]}, "run_times": {"this_property": ["Our DFT code, r²SCAN single point with density of states, 2 runs (8 atoms, 192 k-points, 1,232-point k-mesh for the density of states): 40 to 43 s each on 16 vCPUs (AMD EPYC).", "Of these, the runs added for the analysis of the shells (methods run: r²SCAN) used 11 vCPU-minutes.", "Of these, the runs added for the analysis of the Fermi level (methods run: r²SCAN) used 11 vCPU-minutes.", "A calculation may also rest on runs that weren't added for it."]}}